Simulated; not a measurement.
{"formula": "AlAm3S6", "space_group": "Cmc2_1", "property": "relaxed structure and formation energy", "method": {"name": "r²SCAN", "program": "dft", "known_error": "On compounds of Pa to Cm in our tests, with or without rVV10, it missed over 50 measured formation enthalpies by 0.07 to 0.08 eV per atom and 147 volumes by 2.2% on average."}, "notes": ["DFT took every step of the relaxation. No distortion of lower symmetry was looked for, except any that an order of spins or orbitals brings, so the crystal may be unstable against one.", "The values with spin–orbit coupling rest on a further run, with no atom moved and the spins started along c. All the others leave it out. With Pa to Cm we haven't tested the coupling's effect on the formation energy against measurement, and it can differ much between functionals and between programs.", "The hull is built from a list of measured and predicted phases of these elements, in the same method. Most of those were relaxed by a learned potential and then loosely by DFT, which in a few left the potential's cell as it was.", "In our tests the cohesive energies of Th to Cm missed by up to 1 eV per atom.", "The density takes Am's mass number as 243.", "The states at the Fermi level are averaged over about 0.1 eV.", "A label such as Am1 counts that element's sites, in the structure's order.", "Our list of phases has no other structure of this formula, so none was compared.", "Nearly all the compounds of Am from which the hull is built are copies of like elements' compounds, so a missing competing phase is likelier than usual.", "A partly filled 5f shell has several states in r²SCAN, and a calculation can end in one that is up to 0.1 eV per atom above the lowest, with another gap and another ranking of the magnetic orders. In our tests against measurement, r²SCAN bound trivalent americium too weakly, by about 0.8 eV for each Am atom, and tetravalent by 0.4. So it can make americium divalent where it really isn't.", "The moments on americium are the spins alone, without the orbital moment. In trivalent americium, the usual kind, the orbital moment cancels the spin, so americium may really have no moment.", "Americium has no stable isotope, so this crystal is radioactive.", "r²SCAN puts the filled 5f levels of americium too high and the empty ones too low, which can close a gap, and then makes its magnetic order unreliable.", "r²SCAN can give a metal moments that are too large, or that the real one lacks, and can choose the wrong order."], "values": {"formation_energy_eV_per_atom": -1.825, "energy_above_hull_meV_per_atom": 0, "cohesive_energy_eV_per_atom": 4.64, "band_gap_eV": 0.0, "states_at_fermi_level_per_eV_per_atom": 0.4, "unenhanced_sommerfeld_coefficient_mJ_per_K2_per_mol_of_atoms": 0.93, "density_g_per_cm3": 6.52, "volume_Å3_per_atom": 24.15, "magnetic_order": "ferromagnetic", "kind_of_order_is_decided_in_this_method": true, "net_moment_μB_per_formula_unit": 18.0, "formation_energy_with_spin_orbit_eV_per_atom": -1.859, "band_gap_with_spin_orbit_eV": 0.0, "states_at_fermi_level_with_spin_orbit_per_eV_per_atom": 0.51, "dimensions_of_bonding": 3, "is_polar": true, "nearest_neighbours_Å": {"Al–S": 2.25, "Am–S": 2.71}, "neighbours": {"Al": "4 S (3 at 2.25 and 1 at 2.27 Å) [AlS₄ tetrahedron, angles 102 to 118°]", "Am1 and Am2": "7 S at 2.71 to 3.05 Å", "S1": "1 Al at 2.27 Å and 4 Am (2 at 3.00 and 2 at 3.05 Å)", "S2 and S3": "1 Al at 2.25 Å and 3 Am at 2.85 to 3.00 Å", "S4": "4 Am (1 at 2.71, 2 at 2.78 and 1 at 2.85 Å)"}, "shortest_distances_of_other_pairs_Å": {"Al–Am": 3.7}, "lowest_mixture_of_other_formulas": [{"formula": "Am3S4", "space_group": "I-43d", "share_of_atoms": 0.494, "formation_energy_eV_per_atom": -2.149, "structure_is_by_analogy": true}, {"formula": "Am10S19", "space_group": "P4_2/n", "share_of_atoms": 0.256, "formation_energy_eV_per_atom": -1.735, "structure_is_by_analogy": true}, {"formula": "Al2S3", "space_group": "I4_1/amd", "share_of_atoms": 0.25, "formation_energy_eV_per_atom": -1.244, "structure_is_from": "the Materials Project"}], "energy_above_that_mixture_meV_per_atom": -9}, "structure": {"cell": {"a": 10.841, "b": 13.63, "c": 6.537}, "sites": [["Al", "4a", 0, 0.1962, 0], ["Am", "4a", 0, 0.393, 0.3889], ["Am", "8b", 0.1847, 0.1019, 0.4475], ["S", "4a", 0, 0.0419, 0.1297], ["S", "4a", 0, 0.2146, 0.658], ["S", "8b", 0.1611, 0.264, 0.1642], ["S", "8b", 0.16, 0.4788, 0.6691]], "relaxed_in": "r²SCAN", "before_relaxation": {"source": "a guess, made by putting other elements into another crystal's structure, with its cell estimated from like compounds, by learned potentials and a fit to DFT's volumes", "space_group": "Cmc2_1", "cell": {"a": 10.91, "b": 13.54, "c": 6.555}, "sites": [["Al", "4a", 0, 0.1988, 0], ["Am", "4a", 0, 0.3995, 0.3737], ["Am", "8b", 0.1844, 0.1006, 0.4588], ["S", "4a", 0, 0.0422, 0.1348], ["S", "4a", 0, 0.2167, 0.6572], ["S", "8b", 0.1625, 0.2639, 0.1668], ["S", "8b", 0.1619, 0.4737, 0.6664]]}}, "notes_on_the_results": {"notes": ["Through its 4 S, Al shares edges with 3 Am, and corners with 7 Am. Through its 7 S, Am1 shares edges with 1 Al and 8 Am, and corners with 1 Al and 2 Am. Through its 7 S, Am2 shares a face with 1 Am, edges with 1 Al and 5 Am, and corners with 3 Al and 5 Am.", "The formation energy is relative to fcc Al, distorted double hcp Am (antiferromagnetic in r²SCAN, unlike the real metal) and orthorhombic S₈.", "The relaxed crystal is itself among the listed phases, one built by analogy with a form of Sm₃AlS₆."]}, "run_times": {"relaxation_and_ground_state": ["r²SCAN single point (20 atoms, 24 k-points, spin-polarised): 1.8 min on 4 vCPUs (Intel Xeon).", "r²SCAN single point, 15 runs (spin-polarised): from 76 s (20 atoms, 90 k-points, light settings) to 7.3 min (40 atoms, 48 k-points, light settings) on 16 vCPUs (Intel Xeon), summing to 52 min.", "r²SCAN relaxation, 2 runs (spin-polarised): 5.7 min (40 atoms, 96 k-points, 4 steps) and 5.8 min (20 atoms, 90 k-points, 7 steps) on 16 vCPUs.", "r²SCAN single point with band energies, 2 runs (20 atoms, 192 k-points, spin-polarised): 3.2 min (bands at 12 k-points) and 3.8 min (bands at 88 k-points) on 16 vCPUs (Intel Xeon).", "r²SCAN single point with density of states (20 atoms, 54 k-points, 432-point k-mesh for the density of states, spin-polarised): 3.4 min on 16 vCPUs (Intel Xeon).", "r²SCAN+SOC single point with density of states (20 atoms, 54 k-points, 432-point k-mesh for the density of states): 23 min on 16 vCPUs (Intel Xeon).", "Together these used 26 vCPU-hours."]}}